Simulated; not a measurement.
{"series": "Ions by the loss of O from MoO2Fₙ, in the gas", "what_changes": "the number of F ligands, n", "about": "These values are gathered from the members' own records, and the series may have further members that aren't given here. A pair of members is compared in the methods that have both. The methods disagree on it if two put it in opposite orders, each by more than any stated margin, and it's otherwise too close to tell if one is within that margin. Signs are counted likewise. A percentage is null where the mean size is within the margin. Agreement between methods doesn't show that they're right.", "quantities": [{"quantity": "the threshold at 0 K of dissociative attachment, with the electron on what is lost, in eV", "methods_and_checks": ["A threshold is the least energy that an electron has to bring for the parts at rest, with no barrier or resonance calculated, and a negative one means that the step gives out energy. Single points in PySCF, in a triple-zeta basis with diffuse functions (quadruple zeta for CCSD(T)), on ωB97X-D3(BJ) structures, with a shared spin–orbit shift and, unless the value is vertical, zero-point energy. A member may never have been made. Each ion has the lowest form that any start reached. Other isomers weren't searched for, and may lie lower. Thresholds of attachment aren't checked against measurements."], "members": [{"member": "e⁻ + MoO2 → MoO + O⁻", "note": "CCSD(T) is unsure, since its triples move it by 0.61 eV for this value.", "ωB97M-V": 4.78, "PBE0-D3(BJ)": 4.79, "r²SCAN-D4": 5.06, "B2GP-PLYP-D3(BJ)": 5.27, "CCSD(T)": 5.08}, {"member": "e⁻ + MoO2F → MoOF + O⁻", "ωB97M-V": 4.62, "PBE0-D3(BJ)": 4.68, "r²SCAN-D4": 5.0, "B2GP-PLYP-D3(BJ)": 5.1, "CCSD(T)": 4.94}, {"member": "e⁻ + MoO2F2 → MoOF2 + O⁻", "note": "ωB97M-V is 0.44 eV from CCSD(T) for this value, so the main value is unsure. CCSD(T) is unsure, since its triples move it by 0.65 eV for this value.", "ωB97M-V": 4.6, "PBE0-D3(BJ)": 4.78, "r²SCAN-D4": 5.19, "B2GP-PLYP-D3(BJ)": 5.24, "CCSD(T)": 5.03}], "agreement": {"margin": 0.05, "all methods": {"on_each_member's_sign": {"agree": 3, "disagree": 0}, "on_each_pair's_order": {"agree": 1, "disagree": 1, "too_close_to_tell": 1}}, "PBE0-D3(BJ) against ωB97M-V": {"on_each_member's_sign": {"agree": 3, "disagree": 0}, "on_each_pair's_order": {"agree": 1, "disagree": 0, "too_close_to_tell": 2}, "mean_difference": 0.0833, "mean_absolute_difference_as_percent_of_the_mean_size": 1.8, "mean_absolute_difference_in_changes_between_members_as_percent_of_their_mean_size": 94.4}, "r²SCAN-D4 against ωB97M-V": {"on_each_member's_sign": {"agree": 3, "disagree": 0}, "on_each_pair's_order": {"agree": 1, "disagree": 1, "too_close_to_tell": 1}, "mean_difference": 0.417, "mean_absolute_difference_as_percent_of_the_mean_size": 8.9, "mean_absolute_difference_in_changes_between_members_as_percent_of_their_mean_size": 172.2}, "B2GP-PLYP-D3(BJ) against ωB97M-V": {"on_each_member's_sign": {"agree": 3, "disagree": 0}, "on_each_pair's_order": {"agree": 1, "disagree": 0, "too_close_to_tell": 2}, "mean_difference": 0.537, "mean_absolute_difference_as_percent_of_the_mean_size": 11.5, "mean_absolute_difference_in_changes_between_members_as_percent_of_their_mean_size": 88.9}, "CCSD(T) against ωB97M-V": {"on_each_member's_sign": {"agree": 3, "disagree": 0}, "on_each_pair's_order": {"agree": 1, "disagree": 0, "too_close_to_tell": 2}, "mean_difference": 0.35, "mean_absolute_difference_as_percent_of_the_mean_size": 7.5, "mean_absolute_difference_in_changes_between_members_as_percent_of_their_mean_size": 72.2}}}, {"quantity": "the threshold at 0 K of dissociative ionisation, in eV", "methods_and_checks": ["A threshold is the least energy that an electron has to bring for the parts at rest, with no barrier or resonance calculated, and a negative one means that the step gives out energy. Single points in PySCF, in a triple-zeta basis with diffuse functions (quadruple zeta for CCSD(T)), on ωB97X-D3(BJ) structures, with a shared spin–orbit shift and, unless the value is vertical, zero-point energy. A member may never have been made. Each ion has the lowest form that any start reached. Other isomers weren't searched for, and may lie lower. The check that follows covers only the members that are marked as within it. On 16 measured thresholds of dissociative ionisation (of halomethanes, three hydrides and three carbonyls), ωB97M-V is off by a mean of 0.25 eV (2.1%), which passes the limit of 3% that was set beforehand, as do its trends."], "members": [{"member": "e⁻ + MoO2 → MoO⁺ + O + 2 e⁻", "note": "The methods disagree on the spin of MoO⁺: the doublet is lower in ωB97M-V, by up to 0.10 eV. The relaxed MoO⁺ is taken as the quartet in every method. CCSD(T) is unsure, since its triples move it by 0.70 eV for this value.", "ωB97M-V": 13.79, "PBE0-D3(BJ)": 13.79, "r²SCAN-D4": 14.23, "B2GP-PLYP-D3(BJ)": 14.04, "CCSD(T)": 13.89}, {"member": "e⁻ + MoO2F → MoOF⁺ + O + 2 e⁻", "note": "ωB97M-V is 0.38 eV from CCSD(T) for this value, so the main value is unsure. CCSD(T) is unsure, since its triples move it by 0.67 eV for this value.", "ωB97M-V": 14.49, "PBE0-D3(BJ)": 14.58, "r²SCAN-D4": 15.1, "B2GP-PLYP-D3(BJ)": 14.89, "CCSD(T)": 14.87}, {"member": "e⁻ + MoO2F2 → MoOF2⁺ + O + 2 e⁻", "ωB97M-V": 15.68, "PBE0-D3(BJ)": 15.71, "r²SCAN-D4": 16.01, "B2GP-PLYP-D3(BJ)": 16.03, "CCSD(T)": 15.97}], "agreement": {"margin": 0.05, "all methods": {"on_each_member's_sign": {"agree": 3, "disagree": 0}, "on_each_pair's_order": {"agree": 3, "disagree": 0}}, "PBE0-D3(BJ) against ωB97M-V": {"on_each_member's_sign": {"agree": 3, "disagree": 0}, "on_each_pair's_order": {"agree": 3, "disagree": 0}, "mean_difference": 0.04, "mean_absolute_difference_as_percent_of_the_mean_size": 0.3, "mean_absolute_difference_in_changes_between_members_as_percent_of_their_mean_size": 4.8}, "r²SCAN-D4 against ωB97M-V": {"on_each_member's_sign": {"agree": 3, "disagree": 0}, "on_each_pair's_order": {"agree": 3, "disagree": 0}, "mean_difference": 0.46, "mean_absolute_difference_as_percent_of_the_mean_size": 3.1, "mean_absolute_difference_in_changes_between_members_as_percent_of_their_mean_size": 14.8}, "B2GP-PLYP-D3(BJ) against ωB97M-V": {"on_each_member's_sign": {"agree": 3, "disagree": 0}, "on_each_pair's_order": {"agree": 3, "disagree": 0}, "mean_difference": 0.333, "mean_absolute_difference_as_percent_of_the_mean_size": 2.3, "mean_absolute_difference_in_changes_between_members_as_percent_of_their_mean_size": 7.9}, "CCSD(T) against ωB97M-V": {"on_each_member's_sign": {"agree": 3, "disagree": 0}, "on_each_pair's_order": {"agree": 3, "disagree": 0}, "mean_difference": 0.257, "mean_absolute_difference_as_percent_of_the_mean_size": 1.8, "mean_absolute_difference_in_changes_between_members_as_percent_of_their_mean_size": 14.8}}}, {"quantity": "the threshold at 0 K of dissociative attachment, with the electron on what remains, in eV", "methods_and_checks": ["A threshold is the least energy that an electron has to bring for the parts at rest, with no barrier or resonance calculated, and a negative one means that the step gives out energy. Single points in PySCF, in a triple-zeta basis with diffuse functions (quadruple zeta for CCSD(T)), on ωB97X-D3(BJ) structures, with a shared spin–orbit shift and, unless the value is vertical, zero-point energy. A member may never have been made. Each ion has the lowest form that any start reached. Other isomers weren't searched for, and may lie lower. Thresholds of attachment aren't checked against measurements."], "members": [{"member": "e⁻ + MoO2 → MoO⁻ + O", "note": "The methods disagree on the spin of MoO⁻: the sextet is lower in PBE0-D3(BJ) and r²SCAN-D4, by up to 0.23 eV. The relaxed MoO⁻ is taken as the quartet in every method.", "ωB97M-V": 5.07, "PBE0-D3(BJ)": 5.24, "r²SCAN-D4": 5.67, "B2GP-PLYP-D3(BJ)": 5.59, "CCSD(T)": 5.24}, {"member": "e⁻ + MoO2F → MoOF⁻ + O", "note": "CCSD(T) is unsure, since its triples move it by 0.60 eV for this value.", "ωB97M-V": 4.71, "PBE0-D3(BJ)": 4.92, "r²SCAN-D4": 5.4, "B2GP-PLYP-D3(BJ)": 5.19, "CCSD(T)": 4.97}, {"member": "e⁻ + MoO2F2 → MoOF2⁻ + O", "note": "ωB97M-V is 0.36 eV from CCSD(T) for this value, so the main value is unsure. CCSD(T) is unsure, since its triples move it by 0.75 eV for this value.", "ωB97M-V": 4.34, "PBE0-D3(BJ)": 4.6, "r²SCAN-D4": 5.16, "B2GP-PLYP-D3(BJ)": 4.96, "CCSD(T)": 4.69}], "agreement": {"margin": 0.05, "all methods": {"on_each_member's_sign": {"agree": 3, "disagree": 0}, "on_each_pair's_order": {"agree": 3, "disagree": 0}}, "PBE0-D3(BJ) against ωB97M-V": {"on_each_member's_sign": {"agree": 3, "disagree": 0}, "on_each_pair's_order": {"agree": 3, "disagree": 0}, "mean_difference": 0.213, "mean_absolute_difference_as_percent_of_the_mean_size": 4.5, "mean_absolute_difference_in_changes_between_members_as_percent_of_their_mean_size": 12.3}, "r²SCAN-D4 against ωB97M-V": {"on_each_member's_sign": {"agree": 3, "disagree": 0}, "on_each_pair's_order": {"agree": 3, "disagree": 0}, "mean_difference": 0.703, "mean_absolute_difference_as_percent_of_the_mean_size": 14.9, "mean_absolute_difference_in_changes_between_members_as_percent_of_their_mean_size": 30.1}, "B2GP-PLYP-D3(BJ) against ωB97M-V": {"on_each_member's_sign": {"agree": 3, "disagree": 0}, "on_each_pair's_order": {"agree": 3, "disagree": 0}, "mean_difference": 0.54, "mean_absolute_difference_as_percent_of_the_mean_size": 11.5, "mean_absolute_difference_in_changes_between_members_as_percent_of_their_mean_size": 19.2}, "CCSD(T) against ωB97M-V": {"on_each_member's_sign": {"agree": 3, "disagree": 0}, "on_each_pair's_order": {"agree": 3, "disagree": 0}, "mean_difference": 0.26, "mean_absolute_difference_as_percent_of_the_mean_size": 5.5, "mean_absolute_difference_in_changes_between_members_as_percent_of_their_mean_size": 24.7}}}]}